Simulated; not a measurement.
{"step": "CH2C(C)CC* → CHC(C)CC* + H*", "face": "RuAl(110)", "about": "Part of a network of reactions for the thermal atomic layer deposition of RuAl on itself. The slab was cut from the crystal at rev-vdW-DF2's lattice (a = 2.993 Å), and is 6.3 Å thick, with its lowest 50% of atoms held and Al and Ru outermost. In rev-vdW-DF2 its surface energy is 42% above that of the lowest face that was tried, (100), at chemical potentials midway between those of the film's equilibria with its two neighbouring solids. In rev-vdW-DF2's tests of this slab with Cl, CO and an adatom, a finer k-mesh than the energies' moved an energy of adsorption by up to 0.007 eV (0.4%), a wider cell (where the site was the same) by 0.01 eV (0.6%), and more held layers by 0.05 eV (2.7%), where the percentages are of those energies' mean size. The clean slab has no moment in rev-vdW-DF2, but r²SCAN+rVV10 has a magnetic state that is 1 meV an atom lower, which isn't used.", "method": "Plane-wave PAW DFT in our DFT code. rev-vdW-DF2 made the structures and vibrations, from starts that learned potentials proposed, and r²SCAN+rVV10, optB88-vdW and RPBE are single points on those structures. optB88-vdW is close kin to rev-vdW-DF2, so their agreement shows little, and RPBE has no dispersion, so it binds large fragments too weakly. A star marks what is adsorbed. Each fragment is alone in its cell on a clean face, where a film that grows is crowded and rough. Energies are electronic, with no zero-point energy unless they say so. The slab is Al32Ru32, with its lowest 32 atoms held, in a cell of 1.01 nm² by 22.5 Å, with a dipole correction. Its k-mesh is 2×2 shifted for structures and 3×3 for energies, which are extrapolated from a Gaussian smearing of 0.2 eV. Each energy had a search for lower electronic states. rev-vdW-DF2's also tested for a magnet, and the other methods have spin only where it found one. Wavenumbers are with the slab held still, so by the reduced mass the stretch of a bond to one of its atoms is too low, by up to about half where that atom is much the lighter. Reactants and products are each at their lowest found, and apart, from runs that aren't among those timed here. Atoms count as bonded within 1.22 times the sum of their covalent radii plus 0.1 Å, and hollows of different stacking aren't told apart.", "search": "The learned potential PET-MAD began 18 scans and 40 guesses with the bonds half made, and refined the lowest, which it also tried at 24 other places. Another learned potential climbed from 32 copies of the lowest tops. DFT tried 2 of the lowest paths, and a lower one may exist. Moves between sites and conformers are taken to be faster than the step. One calculator jumped between all these structures, which is the likely cause of any warning on its trajectory's energy.", "known_errors": ["Against 15 barriers of small molecules on Ru, Rh, Ir and NiAl, derived from measurements (three are those of functionals that match molecular beams, one of them RPBE), the mean absolute error was 0.41 eV (46% of the mean size) in rev-vdW-DF2, 0.50 (55%) in r²SCAN+rVV10, 0.35 (39%) in optB88-vdW and 0.16 (18%) in RPBE. On average rev-vdW-DF2 put the 7 from the gas 0.56 eV (77%) too low, the 5 splittings on the surface 0.29 eV (31%) too low and the 3 recombinations 0.28 eV (22%) too high. In rev-vdW-DF2, 29 differences between them of over 0.2 eV (0.87 on average) were 58% off, and 86% had the right sign. So rev-vdW-DF2 missed our pass mark (0.2 eV and 25%, with differences under 50% off and 85% right in sign). RPBE met it. Trends between faces are barely tested. No measured case had a halogen, a precursor or a large ligand, or was on Mo or a silicide.", "A random 162 steps were searched again on PET-MAD alone, about three times as hard and from another seed. In rev-vdW-DF2 its top was over 0.1 eV lower (about 14% of a typical barrier) in 24, and that much higher in 11. Only 10 of the lower ones were converged saddles that lead to the products, and those were at most 0.5 eV lower.", "As a test of the program alone, VASP made r²SCAN+rVV10 single points on the same structures for 1099 steps of smaller fragments without spin. Its barriers differed from our DFT code's by a mean 0.004 eV (0.6% of their mean size), and by at most 0.03."], "outcome": "The top is a saddle that was converged on DFT's forces, with a negative curvature along its mode. DFT relaxations from its two sides gave the structures before and after it. Those could stop at 0.05 eV/Å, so either may be a shelf and no true minimum.", "top_above_the_reactants_eV": {"rev-vdW-DF2": 1.05, "r²SCAN+rVV10": 1.07, "optB88-vdW": 1.17, "RPBE": 1.22, "range": "0.17 eV, 15% of their mean size (0.12 eV without RPBE)"}, "reaction_energy_eV": {"rev-vdW-DF2": 0.63, "r²SCAN+rVV10": 0.56, "optB88-vdW": 0.75, "RPBE": 0.8, "range": "0.24 eV, 35% of their mean size (0.19 eV without RPBE)", "signs": "agree"}, "rates": {"about": "By transition-state theory, at kT/h over the highest in free energy of the top and the two sides, with no tunnelling, diffusion or count of equivalent paths. Where two fragments meet, a constant is per site, and is to be multiplied by both coverages. The adsorbate's atoms vibrate harmonically on a rigid slab, with imaginary modes and those under 50 cm⁻¹ raised to that, which understates the entropy of what is loosely bound.", "°C": [200, 300, 400], "forward": {"rev-vdW-DF2_zero_point_change_to_the_top_eV": -0.18, "rev-vdW-DF2_prefactor_over_the_top_at_300_°C_per_s": "5.2e+12", "log10_rate_constant_per_s": {"rev-vdW-DF2": [3.4, 5.1, 6.2], "r²SCAN+rVV10": [3.2, 4.9, 6.1], "optB88-vdW": [2.2, 4.0, 5.4], "RPBE": [1.6, 3.6, 5.0], "range": [1.8, 1.5, 1.2], "range_without_RPBE": [1.2, 1.1, 0.8]}}, "backward": {"rev-vdW-DF2_zero_point_change_to_the_top_eV": -0.01, "rev-vdW-DF2_prefactor_over_the_top_at_300_°C_per_s": "9.0e+12", "log10_rate_constant_per_s": {"rev-vdW-DF2": [8.5, 9.3, 9.9], "r²SCAN+rVV10": [7.6, 8.5, 9.2], "optB88-vdW": [8.5, 9.3, 9.9], "RPBE": [8.5, 9.4, 9.9], "range": [0.9, 0.9, 0.7], "range_without_RPBE": [0.9, 0.8, 0.7]}}}, "in_rev-vdW-DF2": {"apart": {"CH2C(C)CC*": "C to 1 Al and 2 Ru (×2); C to 1 Al and 1 Ru; C to 1 Ru (×2)", "CHC(C)CC*": "C to 1 Al and 2 Ru (×2); C to 2 Al and 1 Ru; C to 1 Al and 1 Ru; C to 2 Ru", "H*": "H to 2 Ru"}, "along_the_path": {"before": {"eV_against_the_top_on_the_structures_mesh": -0.94, "parting_C5–H7_Å": 1.09, "bonded": "C to 1 Al and 2 Ru (×2); C to 2 Al and 1 Ru; C to 1 Ru (×2)"}, "top": {"eV_against_the_top_on_the_structures_mesh": 0.0, "parting_C5–H7_Å": 1.67, "bonded": "C to 1 Al and 2 Ru (×2); C to 1 Al and 1 Ru; C to 1 Ru; C to 2 Ru; H to 1 Ru"}, "after": {"eV_against_the_top_on_the_structures_mesh": -0.48, "parting_C5–H7_Å": 3.2, "bonded": "C to 1 Al and 2 Ru (×2); C to 2 Al and 1 Ru; C to 1 Al and 1 Ru; C to 2 Ru; H to 1 Al and 2 Ru"}}, "at_the_top": {"bonds_to_the_slab_Å": {"C1–Ru(s)": [1.98, 2.12], "C1–Al(s)": [2.1], "C2–Al(s)": [2.17], "C2–Ru(s)": [2.19], "C3–Ru(s)": [2.19], "C4–Ru(s)": [1.99, 2.0], "C4–Al(s)": [2.22], "C5–Ru(s)": [2.08, 2.19], "H7–Ru(s)": [1.69]}, "own_bonds_Å": {"C1–C2": 1.35, "C2–C3": 1.47, "C3–C4": 1.48, "C3–C5": 1.51, "C5–H6": 1.09}, "bader_charge_e": -2.15, "bader_charges_e": {"C1": -0.6, "C2": -0.51, "C3": -0.06, "C4": -0.7, "C5": -0.29, "H6": 0.07, "H7": -0.07}, "work_function_eV": {"clean": 4.91, "with_it": 4.98}, "d_band_centre_of_the_bonded_atoms_when_clean_eV": -0.83, "largest_move_of_a_slab_atom_Å": 0.38, "wavenumbers_cm-1": "878i 254 291 333 385 398 439 489 511 521 550 595 627 771 812 996 1032 1119 1414 1732 3027", "structure_Å": "C1 0.00 0.00 1.29; C2 0.04 -1.34 1.48; C3 1.02 -2.41 1.70; C4 0.69 -3.81 1.33; C5 2.50 -2.15 1.66; H6 3.08 -2.61 2.47; H7 2.98 -0.55 1.74; Al(s) 1.18 -0.75 -0.28; Ru(s) 0.15 1.57 0.10; Ru(s) -1.56 -0.79 0.09; Ru(s) 2.04 -3.27 -0.04; Al(s) -0.89 -3.17 -0.09; Ru(s) 0.23 -5.40 0.22; Ru(s) 3.59 -0.92 0.21"}}, "run_times": ["a search for a fragment's poses with the learned potential PET-MAD (71 atoms): 461 s on 16 vCPUs (Intel Xeon).", "a search for a step's saddles with the learned potential PET-MAD (71 atoms): 326 s on 16 vCPUs (Intel Xeon).", "rev-vdW-DF2 search for a saddle and its ends in our DFT code, with the learned potential PET-MAD choosing the steps (71 atoms): 694 s on 16 vCPUs (Intel Xeon).", "rev-vdW-DF2 relaxation of a slab in our DFT code (64 atoms): 22 s on 16 vCPUs (AMD EPYC).", "rev-vdW-DF2 single point on a slab in our DFT code, with a search for lower electronic states, 3 runs (64 to 71 atoms): 40 to 566 s each on 16 vCPUs (AMD EPYC, Intel Xeon).", "r²SCAN+rVV10 single point on a slab in our DFT code, with a search for lower electronic states, 2 runs (64 to 71 atoms): 60 to 171 s each on 16 vCPUs (AMD EPYC, Intel Xeon).", "optB88-vdW single point on a slab in our DFT code, with a search for lower electronic states, 2 runs (64 to 71 atoms): 36 to 61 s each on 16 vCPUs (AMD EPYC, Intel Xeon).", "RPBE single point on a slab in our DFT code, with a search for lower electronic states, 2 runs (64 to 71 atoms): 22 to 46 s each on 16 vCPUs (Intel Xeon).", "searches for saddles and their ends with a learned potential, and not DFT (71 atoms): 5 s on one shared H100.", "rev-vdW-DF2 force constants of an adsorbate by finite differences in our DFT code, 2 runs (71 atoms): 261 to 489 s each on 16 vCPUs (Intel Xeon)."]}